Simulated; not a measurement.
{"what": "The least recoil energy that knocks H off a surface, as in sputtering and in the ion step of plasma atomic layer etching", "surface": "β-Si₃N₄(0001) with 6.0 OH and 6.0 NH per nm²", "kick": "It's given to the H atom, along the outward normal.", "series": "Other records change the material, its ending, the modifier, its coverage, the kicked atoms or the angle.", "method": "Born–Oppenheimer molecular dynamics in plane-wave PAW DFT, with r²SCAN in VASP, a cutoff of 400 eV and no dipole correction. It has Γ alone, Gaussian smearing of 0.08 eV, whose free energy it follows, and the PAW files H, N, O and Si.", "search": "The kicked atoms are given one common velocity, and the rest start still, at 0 K. Velocity Verlet moves them on VASP's forces, with no thermostat and a time step that keeps each move under about 0.1 Å. As bonds stretch, the electrons are solved again from spin-polarised starts, and a lower state is taken. A trial near the threshold then goes back to about where that state became the lower. The energy that it still gains is added to the outward motion of the kicked atoms and their ligands. A trial ends once the leading atom has turned back, or has come clear, with whatever it carries, by 2.5 Å more than the covalent radii's sum and at least 4 Å, or by 0.8 Å less once it's over the whole slab and pulled by under 0.2 eV/Å. One that does neither in 1.6 ps or 700 steps, or that nears the slab's next image, counts as not leaving. One that is clear counts as leaving if it has energy to spare. That is its kinetic energy along the normal, less the binding that remains and the numerical drift of the total energy, of which a hot molecule, or one with atoms that weren't kicked, is charged only its rise's share. The binding comes from the slab and the fragment calculated apart, each neutral and as it stands. Kicks are tried until one that takes it off and one that doesn't lie within 6%. That assumes that a stronger kick never does less, which can fail where the atom runs into others or can take them with it. Where that seemed likely, a weaker kick was tried too.", "limits": "This is one site and one direction, and counts only the first flight. What leaves is taken to be neutral, and the electrons stay in their lowest state that was found. Their total spin is free to change, which a real flight may be too quick for, and would then cost more. There are no vibrations, which would spread the threshold, and no spin–orbit coupling, which would lower it for a heavy open-shell atom. It isn't the ion energy at which sputtering begins, since an ion passes on only part of its energy, and that has to be turned outwards.", "check_against_measurements": "Three thresholds in r²SCAN were checked against electron-beam damage. A threshold's largest part is the energy to free an atom, which was checked by 24 elements' cohesive energies, without zero-point or spin–orbit terms. In r²SCAN those are a mean of 0.36 eV (6%) off, and the differences between elements 0.51 eV (25%), of which 94% have the right sign. The three thresholds meet the marks that were set beforehand, and those differences miss theirs, of 20%. Neither check has a surface of this sort, so it's unchecked.", "slab": "H₃₆N₆₀O₉Si₄₅, over 150 Å². The slab was cut from the bulk crystal, with five atomic planes. Its lowest layers are held at the bulk's places, and their cut bonds are capped with H. Its top was annealed with the learned potential PET-MAD-S 1.6, and r²SCAN+rVV10 then chose among several forms. The crystal's own narrow channels run straight through the slab, to its held back. Its lowest empty level lies at its back. A search found a rearranged form of the unmodified surface that r²SCAN+rVV10 puts 5.17 eV a cell lower, which wasn't used. Its lattice is r²SCAN+rVV10's, from our DFT code. Its free atoms were relaxed in r²SCAN in VASP, to a largest force of 0.03 eV/Å.", "threshold_in_r²SCAN": {"eV": 7.31, "between_eV": [7.118, 7.51], "found": "as the middle of those two kicks, to within 2.7%", "the_H_leaves_just_above_it_as": "H", "ratio_to_the_frozen_removal_energy": 1.42, "note": "After a kick of 7.118 eV, H turns back, with any bonds to the slab stretched far or broken. It then still has 1.6 eV of sideways motion, and wasn't followed further, so it might bounce off, and a kick under this threshold remove it in the end."}, "the_kicked_atoms": {"about": "In r²SCAN, before the kick. Bonds are judged by distance, up to 1.25 times the covalent radii's sum, but none is counted between a compound's cations, and only one for an H on a non-metal. Bader's charges scatter by about 0.1 e between like atoms.", "kicked_mass_Da": 1.0, "depth_of_the_H_under_the_highest_atom_Å": 0.07, "bonds_to_the_rest_Å": {"H–O": [0.97]}, "Bader_charges_e": {"the_kicked_H": 0.68, "mean_of_the_atoms_that_hold_it": {"O": -1.5}}, "the_slab's_gap_on_these_k_points_eV": 5.01}, "frozen_removal_energy": {"about": "The energy to take the kicked atoms far away with every atom frozen, theirs and the slab's, as single points on the r²SCAN structure. The slab and the free atoms are each neutral, and each the lowest that a few starting spins led to. The other methods start from r²SCAN's electronic states, and only rVV10 has long-range dispersion. Nothing relaxes, so it's more than a desorption energy.", "eV": {"r²SCAN": 5.15, "r²SCAN+rVV10": 5.18, "PBEsol": 5.23, "RPBE": 4.78, "HSE06": 5.28}, "the_methods": "agree that it costs energy", "spread_eV": 0.49, "spread_%_of_r²SCAN's": 9.6, "moments_in_r²SCAN_μB": {"free H": 1, "the slab that is left": 1.0}}, "trials_in_r²SCAN": [{"kick_eV": 7.118, "outcome": "the H turned back, while still moving fast sideways", "after_fs": 37, "steps_calculated": 92, "highest_rise_Å": 2.22, "gained_by_changes_of_spin_state_eV": 0.03, "drift_of_the_total_energy_%_of_the_kick": 0.0}, {"kick_eV": 7.51, "outcome": "H leaves", "after_fs": 18, "steps_calculated": 58, "highest_rise_Å": 2.96, "kinetic_energy_along_the_normal_eV": 0.39, "binding_that_remains_eV": 0.03, "spare_eV": 0.34, "gained_by_changes_of_spin_state_eV": 0.02, "drift_of_the_total_energy_%_of_the_kick": 0.2}], "the_slowest_flight_that_left": {"about": "In r²SCAN, after the kick of 7.51 eV. The rise, the kinetic energy and the pull are along the normal, for the centre of mass of the kicked atoms with any ligands that hung on them, less any that have broken away. Their moment is that within the PAW spheres, which hold only part of it.", "columns": ["fs", "rise_Å", "kinetic_energy_eV", "the_cell's_potential_energy_eV", "pull_back_eV_per_Å", "moment_μB"], "rows": [[1.43, 0.54, 7.01, 0.48, 2.46, 0.0], [2.99, 1.07, 4.85, 2.26, 5.23, 0.0], [4.86, 1.55, 2.3, 4.07, 5.02, 0.0], [8.01, 2.04, 0.78, 4.92, 1.34, 0.3], [12.76, 2.53, 0.45, 5.15, 0.28, 0.37]], "hardest_pull_eV_per_Å": 5.39, "at_a_rise_of_Å": 1.23, "as_H_comes_clear": {"angle_from_the_normal_deg": 65, "kinetic_energy_of_its_sideways_motion_eV": 1.71, "kinetic_energy_of_the_slab_eV": 0.16, "largest_move_of_an_atom_of_the_slab_Å": 0.31}}, "least_energy_of_a_particle_that_could_give_the_kick": {"about": "By the kinematics of one elastic head-on collision, from the r²SCAN threshold. They hold only for one direct hit from behind the atom, as by an electron that has crossed a thin foil, and aren't thresholds for a plasma's ions.", "an_ion_eV": {"He": 11.4, "Ne": 40.4, "Ar": 76.2, "Kr": 156.0, "Xe": 242.0}, "an_electron_keV": 3.35}, "tests_of_the_method": {"The frozen removal energy in r²SCAN on a shifted 2×2 mesh": {"eV": 5.15, "difference_eV": 0.0, "difference_%": 0.0}}, "structure": {"about": "In Å, with atoms counted from 0.", "cell": [[13.158, 0.0, 0.0], [-6.579, 11.395, 0.0], [0.0, 0.0, 22.3]], "symbols": ["Si", "Si", "Si", "Si", "Si", "Si", "Si", "Si", "Si", "N", "N", "N", "N", "N", "N", "N", "N", "N", "N", "N", "N", "Si", "Si", "Si", "Si", "Si", "Si", "Si", "Si", "Si", "N", "N", "N", "N", "N", "N", "N", "N", "N", "N", "N", "N", "Si", "Si", "Si", "Si", "Si", "Si", "Si", "Si", "Si", "N", "N", "N", "N", "N", "N", "N", "N", "N", "N", "N", "N", "Si", "Si", "Si", "Si", "Si", "Si", "Si", "Si", "Si", "N", "N", "N", "N", "N", "N", "N", "N", "N", "N", "N", "N", "Si", "Si", "Si", "Si", "Si", "Si", "Si", "Si", "Si", "N", "N", "N", "N", "N", "N", "N", "N", "N", "N", "N", "N", "H", "H", "H", "H", "H", "H", "H", "H", "H", "H", "H", "H", "H", "H", "H", "H", "H", "H", "H", "H", "H", "H", "H", "H", "H", "H", "H", "O", "O", "O", "H", "H", "H", "O", "O", "O", "H", "H", "H", "O", "O", "O", "H", "H", "H"], "positions": [[1.52, 2.207, 3.197], [1.52, 9.804, 3.197], [8.099, 6.006, 3.197], [3.908, 4.011, 3.197], [10.487, 0.212, 3.197], [-2.672, 7.809, 3.197], [1.152, 5.177, 3.197], [7.731, 1.378, 3.197], [7.731, 8.975, 3.197], [2.193, 3.798, 3.197], [8.772, 0.0, 3.197], [-4.386, 7.597, 3.197], [-0.203, 9.989, 3.197], [6.376, 6.19, 3.197], [-0.203, 2.392, 3.197], [4.609, 2.426, 3.197], [4.609, 10.023, 3.197], [-1.97, 6.225, 3.197], [-4.406, 10.375, 3.197], [2.173, 6.577, 3.197], [8.752, 2.779, 3.197], [5.059, 1.591, 4.649], [5.059, 9.188, 4.649], [-1.52, 5.39, 4.649], [-3.908, 11.183, 4.649], [2.672, 7.384, 4.649], [9.251, 3.586, 4.649], [-1.152, 10.017, 4.649], [5.427, 6.218, 4.649], [-1.152, 2.42, 4.649], [4.386, 0.0, 4.649], [4.386, 7.597, 4.649], [-2.193, 3.798, 4.649], [0.203, 5.205, 4.649], [6.782, 1.406, 4.649], [6.782, 9.003, 4.649], [1.97, 1.372, 4.649], [1.97, 8.969, 4.649], [8.549, 5.171, 4.649], [4.406, 4.818, 4.649], [10.985, 1.02, 4.649], [-2.173, 8.617, 4.649], [1.505, 2.21, 6.096], [1.505, 9.806, 6.096], [8.083, 6.008, 6.096], [3.913, 3.997, 6.096], [10.493, 0.198, 6.096], [-2.666, 7.796, 6.096], [1.161, 5.189, 6.096], [7.74, 1.391, 6.096], [7.74, 8.988, 6.097], [2.193, 3.798, 6.119], [8.772, 0.0, 6.119], [-4.386, 7.597, 6.119], [-0.222, 9.993, 6.1], [6.357, 6.194, 6.1], [-0.222, 2.396, 6.101], [4.615, 2.409, 6.1], [4.615, 10.005, 6.1], [-1.964, 6.207, 6.1], [-4.394, 10.39, 6.101], [2.185, 6.591, 6.1], [8.764, 2.793, 6.1], [5.079, 1.588, 7.563], [5.079, 9.184, 7.564], [-1.5, 5.386, 7.564], [-3.914, 11.203, 7.564], [2.665, 7.404, 7.563], [9.243, 3.606, 7.563], [-1.165, 10.002, 7.563], [5.414, 6.203, 7.563], [-1.165, 2.405, 7.564], [4.386, 0.001, 7.667], [4.386, 7.597, 7.667], [-2.193, 3.799, 7.667], [0.22, 5.227, 7.549], [6.8, 1.429, 7.549], [6.8, 9.026, 7.549], [1.942, 1.377, 7.549], [1.942, 8.973, 7.549], [8.521, 5.175, 7.549], [4.416, 4.792, 7.549], [10.995, 0.994, 7.549], [-2.163, 8.591, 7.549], [1.536, 2.218, 9.015], [1.536, 9.814, 9.016], [8.115, 6.017, 9.015], [3.89, 4.021, 9.015], [10.469, 0.222, 9.015], [-2.689, 7.819, 9.016], [1.152, 5.158, 9.015], [7.732, 1.36, 9.015], [7.732, 8.957, 9.015], [2.193, 3.799, 9.142], [8.772, 0.0, 9.142], [-4.386, 7.598, 9.142], [-0.168, 10.012, 8.971], [6.411, 6.213, 8.97], [-0.168, 2.415, 8.971], [4.571, 2.446, 8.97], [4.571, 10.043, 8.971], [-2.007, 6.245, 8.971], [-4.404, 10.334, 8.971], [2.175, 6.535, 8.971], [8.754, 2.737, 8.971], [4.546, 1.866, 2.36], [4.546, 9.463, 2.36], [-2.033, 5.664, 2.36], [-3.89, 10.602, 2.359], [2.69, 6.803, 2.359], [9.268, 3.005, 2.359], [-0.657, 10.323, 2.36], [5.922, 6.525, 2.36], [-0.657, 2.727, 2.36], [1.971, 1.461, 2.0], [1.971, 9.058, 2.0], [8.55, 5.26, 2.0], [4.328, 4.775, 2.0], [10.907, 0.976, 2.0], [-2.251, 8.573, 2.0], [0.28, 5.159, 2.0], [6.859, 1.361, 2.0], [6.859, 8.958, 2.0], [4.103, 1.824, 9.635], [4.104, 9.421, 9.635], [-2.474, 5.623, 9.636], [-3.632, 10.24, 9.635], [2.948, 6.44, 9.634], [9.527, 2.643, 9.635], [-0.473, 10.729, 9.635], [6.107, 6.93, 9.635], [-0.473, 3.131, 9.635], [2.062, 1.391, 10.322], [2.061, 8.987, 10.322], [8.641, 5.19, 10.321], [1.872, 0.439, 10.256], [1.872, 8.035, 10.256], [8.452, 4.237, 10.257], [4.344, 4.89, 10.321], [10.923, 1.092, 10.321], [-2.236, 8.689, 10.322], [5.264, 5.203, 10.254], [11.843, 1.403, 10.255], [-1.316, 9.001, 10.256], [0.173, 5.116, 10.322], [6.751, 1.319, 10.32], [6.752, 8.915, 10.321], [-0.557, 5.757, 10.256], [6.02, 1.958, 10.25], [6.022, 9.555, 10.254]], "held_atoms": [0, 1, 2, 3, 4, 5, 6, 7, 8, 9, 10, 11, 12, 13, 14, 15, 16, 17, 18, 19, 20, 21, 22, 23, 24, 25, 26, 27, 28, 29, 30, 31, 32, 33, 34, 35, 36, 37, 38, 39, 40, 41, 105, 106, 107, 108, 109, 110, 111, 112, 113, 114, 115, 116, 117, 118, 119, 120, 121, 122], "kicked_atoms": [135], "direction_of_the_kick": [0, 0, 1], "moves_of_over_0.2_Å_by_the_end_of_the_trial_at_7.51_eV": {"H 126": [-0.17, 0.22, 0.13], "H 135": [0.17, 2.55, 2.96]}}, "run_times": ["r²SCAN relaxation in VASP (150 atoms): 2,514 s on 32 vCPUs (AMD EPYC).", "single point in VASP (r²SCAN), 5 runs (149 to 150 atoms): 70 to 449 s each on 32 vCPUs (AMD EPYC, Intel Xeon).", "single points of a free atom or molecule in VASP, in several spin states (r²SCAN) (1 atoms): 19 s on 16 vCPUs (Intel Xeon).", "a leg of a r²SCAN trajectory in VASP, 5 runs (150 atoms): 1,379 to 4,597 s each on 32 vCPUs (AMD EPYC, Intel Xeon).", "single points in VASP (r²SCAN, r²SCAN+rVV10, PBEsol, RPBE), 2 runs (149 to 150 atoms): 112 to 526 s each on 32 vCPUs (AMD EPYC).", "single points of a free atom or molecule in VASP, in several spin states (r²SCAN, r²SCAN+rVV10, PBEsol, RPBE) (1 atoms): 44 s on 16 vCPUs (Intel Xeon).", "r²SCAN single point in VASP, with Bader's charges by critic2 (150 atoms): 269 s on 32 vCPUs (AMD EPYC).", "single points in VASP (r²SCAN, HSE06), 2 runs (149 to 150 atoms): 563 to 1,109 s each on 32 vCPUs (AMD EPYC).", "single points of a free atom or molecule in VASP, in several spin states (r²SCAN, HSE06) (1 atoms): 64 s on 16 vCPUs (AMD EPYC)."]}